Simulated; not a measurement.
{"formula": "Ca4Hf4O11", "space_group": "Pm", "property": "dielectric response", "method": {"name": "r²SCAN perturbation theory, at 0 K", "program": "dft"}, "notes": ["In our tests on crystals that have gaps under 1.5 eV and no Pb or Bi, the electronic permittivity was up to 40% off.", "The indices and the reflectance, at normal incidence, hold well below the gap and above the vibrations, and the polarisability is by Clausius and Mossotti's relation. A single permittivity is a mean over directions, and the single index and the reflectance follow from the mean electronic permittivity. The principal indices are listed lowest first, and the birefringence is their spread.", "Tensors have x along a and y in the plane of a and b, and a Born tensor is that of the atom at its site's listed position, with a row for each direction of the field. An element's sites are numbered in the structure's order.", "The listed frequencies are harmonic, at Γ and transverse, with each degenerate set given once. Stability away from Γ wasn't calculated.", "The static permittivity is for a cell that keeps its shape, so it leaves out any part from a piezoelectric strain.", "The values leave out spin–orbit coupling."], "caution": "Some of these results are doubtful; see the notes after them.", "values": {"static_permittivity": 33.9, "electronic_permittivity": 5.19, "ionic_permittivity": 28.7, "refractive_index": 2.28, "principal_refractive_indices": [2.228, 2.298, 2.308], "birefringence": 0.08, "reflectance_below_the_gap": 0.152, "electronic_polarisability_Å3_per_formula_unit": 35.4, "static_permittivity_tensor": [[31.3, 0, -1.0], [0, 40.6, 0], [-1.0, 0, 29.8]], "electronic_permittivity_tensor": [[5.15, 0, -0.18], [0, 5.28, 0], [-0.18, 0, 5.14]], "born_charges_e": [{"site": "Ca1", "mean": 2.47, "tensor": [[2.63, 0, 0.2], [0, 2.5, 0], [0.17, 0, 2.27]]}, {"site": "Ca2", "mean": 2.47, "tensor": [[2.32, 0, -0.08], [0, 2.51, 0], [-0.21, 0, 2.57]]}, {"site": "Ca3", "mean": 2.43, "tensor": [[2.16, 0, -0.14], [0, 2.1, 0], [-0.21, 0, 3.04]]}, {"site": "Ca4", "mean": 2.29, "tensor": [[2.77, 0, 0.24], [0, 2.08, 0], [0.11, 0, 2.03]]}, {"site": "Hf1", "mean": 4.93, "tensor": [[5.0, 0.66, 0.3], [-0.38, 4.79, -0.44], [-0.34, 0.03, 5.0]]}, {"site": "Hf2", "mean": 5.89, "tensor": [[6.02, -0.44, -0.54], [0.51, 5.51, -0.23], [0.34, -0.1, 6.13]]}, {"site": "O1", "mean": -3.42, "tensor": [[-2.32, 0, 0.04], [0, -5.92, 0], [0.25, 0, -2.03]]}, {"site": "O2", "mean": -2.82, "tensor": [[-2.12, 0, 0.03], [0, -4.39, 0], [-0.16, 0, -1.95]]}, {"site": "O3", "mean": -2.78, "tensor": [[-2.22, 0, -0.03], [0, -4.0, 0], [-0.06, 0, -2.13]]}, {"site": "O4", "mean": -2.77, "tensor": [[-3.12, -0.28, 1.35], [-0.09, -2.02, -0.03], [1.31, 0.1, -3.17]]}, {"site": "O5", "mean": -2.74, "tensor": [[-2.94, -0.24, -1.3], [0.08, -1.98, -0.13], [-1.27, -0.5, -3.31]]}, {"site": "O6", "mean": -2.8, "tensor": [[-3.15, 0.26, -1.33], [0.03, -1.92, -0.17], [-1.47, 0.18, -3.34]]}, {"site": "O7", "mean": -2.82, "tensor": [[-3.43, 0.27, 1.39], [-0.08, -1.82, -0.05], [1.5, -0.33, -3.21]]}], "infrared_active_frequencies_cm-1": [80, 84, 106, 109, 112, 122, 126, 139, 155, 163, 164, 164, 169, 175, 181, 181, 189, 192, 205, 206, 226, 229, 234, 243, 247, 249, 251, 261, 287, 294, 313, 315, 318, 332, 344, 355, 363, 375, 408, 416, 435, 452, 468, 488, 493, 509, 520, 526, 531, 589, 592, 668, 771, 790], "permittivity_that_each_adds": [2.1, 1.5, 1.41, 0.94, 0.05, 0.28, 3.2, 0.99, 0.04, 0.39, 0.05, 1.84, 0.34, 1.07, 1.65, 0.71, 0.52, 0.07, 0.13, 0.02, 0.0, 0.61, 0.79, 0.26, 3.59, 0.67, 0.1, 0.08, 0.05, 0.03, 0.37, 1.36, 0.0, 1.01, 0.46, 0.07, 0.03, 0.07, 0.05, 0.06, 0.0, 0.09, 0.01, 0.0, 0.01, 0.62, 0.02, 0.47, 0.45, 0.0, 0.0, 0.04, 0.0, 0.0], "other_optical_frequencies_cm-1": [], "highest_polar_longitudinal_frequency_cm-1": 791}, "structure": {"cell": {"a": 5.575, "b": 7.962, "c": 5.728, "beta": 89.97}, "sites": [["Ca", "1a", 0, 0, 0], ["Ca", "1a", 0.4799, 0, 0.4953], ["Ca", "1b", 0.4967, 0.5, 0.5778], ["Ca", "1b", 0.9656, 0.5, 0.0968], ["Hf", "2c", 0.4896, 0.2503, 0.0442], ["Hf", "2c", 0.989, 0.2503, 0.547], ["O", "1a", 0.5932, 0, 0.0866], ["O", "1a", 0.8892, 0, 0.5868], ["O", "1b", 0.0859, 0.5, 0.5077], ["O", "2c", 0.1902, 0.1968, 0.2475], ["O", "2c", 0.293, 0.1988, 0.7482], ["O", "2c", 0.69, 0.2998, 0.344], ["O", "2c", 0.789, 0.3025, 0.8454]], "relaxed_in": "r²SCAN", "starting_structure": "a calculated one from the Open Quantum Materials Database"}, "ground_state": {"method": "r²SCAN", "program": "dft", "energy_above_hull_meV_per_atom": 68, "magnetic_order": "none"}, "notes_on_the_results": {"notes": ["The k-mesh may be coarse for the vibrations. It wasn't refined further, since a small error in their forces would change the static permittivity by under 4%.", "The least direct gap is only 0.93 eV in r²SCAN, whose gaps are usually too narrow, so the electronic permittivity and the figures that grow with it may be too large. In our tests r²SCAN's ε∞ was 7% above measurement in GaAs, but 29% in Cu₂O, whose band edge has d states.", "Of the 28.7 that the ions add to the mean permittivity, 3.59 comes from the vibration at 247 cm⁻¹ (kinetic energy 60% O, 23% Hf and 17% Ca) and 3.20 from that at 126 cm⁻¹ (38% Ca, 35% Hf and 27% O). The lowest vibration that adds 0.1 or more is at 80 cm⁻¹ (67% Hf and 27% O), and adds 2.10. The polar vibrations' mean frequency, weighted by what each adds and taken over inverse squares, is 144 cm⁻¹.", "The lowest optical vibration's kinetic energy is 67% Hf and 27% O, and the highest one's 100% O.", "The remaining notes are on the crystal's structure and ground state.", "At its size, the gap in r²SCAN is typically 20 to 40% too narrow, by our tests, and can be under half the real one."], "on_the_method": {"known_error": "In our tests against measurements, in r²SCAN, electronic permittivities over 5, in transition metals' compounds, were typically 16% too high (12 crystals), and static ones from 20 to 40 were 16% off (20, mostly measured at room temperature)."}}, "run_times": {"this_property": ["r²SCAN DFPT Γ-point phonons, permittivity and Born charges with their ground state (19 atoms, 96 k-points, further k-points of its own for the field's response): 16 s on one H100 GPU."]}}